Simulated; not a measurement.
{"material": "amorphous Mg₀.₇Ba₀.₃O₁ on GaN", "family": "amorphous insulators on GaN and silicon carbide", "design": {"channel": "GaN", "host": "Mg", "guest": "Ba", "share": 0.3, "nitrogen": 0}, "what": "one periodic stack of amorphous Mg₀.₇Ba₀.₃O₁ and GaN(0001), with two interfaces", "formula": "Ba18Ga120Mg42H18N120O69", "method": "Quenched from the melt with the learned potential PET-MAD, and partly relaxed in r²SCAN with the channel's inner planes held. The barriers use this stack's line-up, HSE06 edges for the channel, and dielectric-dependent PBE0 edges for the vibrating glass. The channel is two mirrored halves, whose backs are capped with hydrogen and face each other across a gap.", "check_against_measurements": {"summary": "Barriers for holes were compared with 18 photoemission values from three groups, mostly of simple oxides on GaN. A change of insulator within one group's values was 0.63 eV off, against 1.03 eV for predicting no change, but among the metal oxides alone it was hardly better than predicting no change. Barriers for electrons failed the same check (1.6 eV off, no better than no change), and oxynitrides, the interface's own dipole and the other properties are unchecked.", "properties": {"barrier for holes": {"bar": "missed, with an error in a change of 0.63 eV, where 0.5 was allowed and predicting no change gives 1.03", "least_change_taken_as_resolved": "0.65 eV"}}, "failed": {"barrier for electrons": "an error in a change of 1.63 eV, against a bar of 0.50 and 1.60 for predicting no change"}}, "known_limit": "Against 12 measured cases on GaN and SiC, ten of this method's conduction edges were within about 0.8 eV, as often high as low. MgO's was about 3 eV too low, and that of an oxide of Al and Ti 1.5 eV too high. So a change in the barrier for electrons between insulators was no better than predicting none.", "caveats": ["By our own rule, a cell is partly crystallised if its cations' strongest Bragg peak is over half a perfect crystal's. Glassy ones have 0.15 to 0.4 of it, and some lie between.", "The hybrid's gaps of these glasses can miss those of real films by about 2 eV either way. Silica's is 9.9 eV against a measured 8.9 (Afanas'ev and Stesmans, 2000), and MgO's barriers on GaN are 2.3 eV for holes and 0.1 for electrons, against a measured 1.2 and 2.8 (Supardan and colleagues, 2019)."], "why_null": "On GaN, this method put the conduction edge about 3 eV too low for MgO, and 1.5 eV too high for an oxide of Al and Ti, so it gives no barrier for electrons for insulators like those.", "against_photoemission": "This very pair wasn't compared. In the check's MgO on GaN, the insulator's conduction edge over the channel's valence edge is 2.91 eV below one group's measured value, and the barrier for holes is 1.12 eV above one group's measured value. This design may miss by another amount.", "quench_ps": 13.8, "partly_crystallised": false, "strongest_bragg_peak_of_the_cations": 0.185, "barriers_ev": {"electrons": null, "holes": 0.071}, "r2scan_gap_at_one_k_point_ev": 1.164, "largest_force_left_ev_angstrom": 0.22, "structure_from_learned_potential": {"lattice_angstrom": [[9.567, 5.524, 0.0], [-9.567, 5.524, 0.0], [0.0, 0.0, 50.361]], "sites_fractional": [["Ga", 0.9976, 0.5097, 0.5613], ["Ga", 0.1705, 0.8397, 0.5594], ["Ga", 0.9962, 0.0006, 0.5582], ["Ga", 0.1662, 0.3348, 0.5477], ["Ga", 0.3285, 0.6667, 0.5592], ["Ga", 0.3294, 0.17, 0.5564], ["Ga", 0.4992, 0.4989, 0.5601], ["Ga", 0.6638, 0.833, 0.5571], ["Ga", 0.5031, 0.0035, 0.5557], ["Ga", 0.6589, 0.3306, 0.5584], ["Ga", 0.8331, 0.6697, 0.5479], ["Ga", 0.832, 0.1657, 0.5576], ["N", 0.1635, 0.6694, 0.5457], ["N", 0.3346, 0.0042, 0.5442], ["N", 0.1612, 0.1648, 0.543], ["N", 0.3356, 0.503, 0.5448], ["N", 0.4961, 0.8318, 0.5443], ["N", 0.4975, 0.3355, 0.5442], ["N", 0.6625, 0.6651, 0.5442], ["N", 0.8311, 0.9998, 0.544], ["N", 0.6697, 0.1716, 0.5441], ["N", 0.8289, 0.4984, 0.5449], ["N", 0.0026, 0.8369, 0.5444], ["N", 0.999, 0.3398, 0.5457], ["Ga", 0.1663, 0.6672, 0.5068], ["Ga", 0.3336, 0.0001, 0.5057], ["Ga", 0.1663, 0.164, 0.5042], ["Ga", 0.337, 0.5038, 0.5051], ["Ga", 0.4992, 0.8332, 0.5058], ["Ga", 0.5001, 0.3339, 0.5059], ["Ga", 0.6634, 0.6664, 0.5047], ["Ga", 0.833, 0.9999, 0.5057], ["Ga", 0.6667, 0.1671, 0.5056], ["Ga", 0.8328, 0.4967, 0.5052], ["Ga", 0.0037, 0.8365, 0.5048], ["Ga", 0.9967, 0.3341, 0.5053], ["N", 0.0, 0.5, 0.4929], ["N", 0.1667, 0.8333, 0.4929], ["N", 0.0, 0.0, 0.4929], ["N", 0.1667, 0.3333, 0.4929], ["N", 0.3333, 0.6667, 0.4929], ["N", 0.3333, 0.1667, 0.4929], ["N", 0.5, 0.5, 0.4929], ["N", 0.6667, 0.8333, 0.4929], ["N", 0.5, 0.0, 0.4929], ["N", 0.6667, 0.3333, 0.4929], ["N", 0.8333, 0.6667, 0.4929], ["N", 0.8333, 0.1667, 0.4929], ["Ga", 0.0, 0.5, 0.454], ["Ga", 0.1667, 0.8333, 0.454], ["Ga", 0.0, 0.0, 0.454], ["Ga", 0.1667, 0.3333, 0.454], ["Ga", 0.3333, 0.6667, 0.454], ["Ga", 0.3333, 0.1667, 0.454], ["Ga", 0.5, 0.5, 0.454], ["Ga", 0.6667, 0.8333, 0.454], ["Ga", 0.5, 0.0, 0.454], ["Ga", 0.6667, 0.3333, 0.454], ["Ga", 0.8333, 0.6667, 0.454], ["Ga", 0.8333, 0.1667, 0.454], ["N", 0.1667, 0.6667, 0.4413], ["N", 0.3333, 1.0, 0.4413], ["N", 0.1667, 0.1667, 0.4413], ["N", 0.3333, 0.5, 0.4413], ["N", 0.5, 0.8333, 0.4413], ["N", 0.5, 0.3333, 0.4413], ["N", 0.6667, 0.6667, 0.4413], ["N", 0.8333, 1.0, 0.4413], ["N", 0.6667, 0.1667, 0.4413], ["N", 0.8333, 0.5, 0.4413], ["N", 0.0, 0.8333, 0.4413], ["N", 1.0, 0.3333, 0.4413], ["Ga", 0.1667, 0.6667, 0.4024], ["Ga", 0.3333, 1.0, 0.4024], ["Ga", 0.1667, 0.1667, 0.4024], ["Ga", 0.3333, 0.5, 0.4024], ["Ga", 0.5, 0.8333, 0.4024], ["Ga", 0.5, 0.3333, 0.4024], ["Ga", 0.6667, 0.6667, 0.4024], ["Ga", 0.8333, 1.0, 0.4024], ["Ga", 0.6667, 0.1667, 0.4024], ["Ga", 0.8333, 0.5, 0.4024], ["Ga", 0.0, 0.8333, 0.4024], ["Ga", 1.0, 0.3333, 0.4024], ["N", 0.0, 0.5, 0.3897], ["N", 0.1667, 0.8333, 0.3897], ["N", 0.0, 0.0, 0.3897], ["N", 0.1667, 0.3333, 0.3897], ["N", 0.3333, 0.6667, 0.3897], ["N", 0.3333, 0.1667, 0.3897], ["N", 0.5, 0.5, 0.3897], ["N", 0.6667, 0.8333, 0.3897], ["N", 0.5, 0.0, 0.3897], ["N", 0.6667, 0.3333, 0.3897], ["N", 0.8333, 0.6667, 0.3897], ["N", 0.8333, 0.1667, 0.3897], ["Ga", 0.0, 0.5, 0.3508], ["Ga", 0.1667, 0.8333, 0.3508], ["Ga", 0.0, 0.0, 0.3508], ["Ga", 0.1667, 0.3333, 0.3508], ["Ga", 0.3333, 0.6667, 0.3508], ["Ga", 0.3333, 0.1667, 0.3508], ["Ga", 0.5, 0.5, 0.3508], ["Ga", 0.6667, 0.8333, 0.3508], ["Ga", 0.5, 0.0, 0.3508], ["Ga", 0.6667, 0.3333, 0.3508], ["Ga", 0.8333, 0.6667, 0.3508], ["Ga", 0.8333, 0.1667, 0.3508], ["N", 0.1667, 0.6667, 0.3381], ["N", 0.3333, 1.0, 0.3381], ["N", 0.1667, 0.1667, 0.3381], ["N", 0.3333, 0.5, 0.3381], ["N", 0.5, 0.8333, 0.3381], ["N", 0.5, 0.3333, 0.3381], ["N", 0.6667, 0.6667, 0.3381], ["N", 0.8333, 1.0, 0.3381], ["N", 0.6667, 0.1667, 0.3381], ["N", 0.8333, 0.5, 0.3381], ["N", 0.0, 0.8333, 0.3381], ["N", 1.0, 0.3333, 0.3381], ["H", 0.3333, 1.0, 0.3179], ["H", 0.1667, 0.1667, 0.3179], ["H", 0.3333, 0.5, 0.3179], ["H", 0.5, 0.8333, 0.3179], ["H", 0.6667, 0.6667, 0.3179], ["H", 0.6667, 0.1667, 0.3179], ["H", 0.8333, 0.5, 0.3179], ["H", 0.0, 0.8333, 0.3179], ["H", 1.0, 0.3333, 0.3179], ["Ga", 1.0, 0.4971, 0.9994], ["Ga", 0.1645, 0.8257, 0.9984], ["Ga", 0.0003, 0.995, 0.9987], ["Ga", 0.1651, 0.3317, 0.0095], ["Ga", 0.3328, 0.6646, 0.9984], ["Ga", 0.3385, 0.1653, 0.9983], ["Ga", 0.5022, 0.496, 0.9987], ["Ga", 0.6678, 0.8311, 0.0001], ["Ga", 0.5017, 0.9959, 0.009], ["Ga", 0.6687, 0.3305, 0.9976], ["Ga", 0.8303, 0.6609, 0.999], ["Ga", 0.8355, 0.1615, 0.9984], ["N", 0.1678, 0.6632, 0.0125], ["N", 0.3318, 0.9952, 0.0124], ["N", 0.1688, 0.1639, 0.0123], ["N", 0.3354, 0.4991, 0.0126], ["N", 0.4982, 0.827, 0.0138], ["N", 0.5028, 0.3304, 0.0121], ["N", 0.6649, 0.6633, 0.0129], ["N", 0.8357, 0.998, 0.0127], ["N", 0.6698, 0.165, 0.0124], ["N", 0.833, 0.4953, 0.0125], ["N", 0.0009, 0.8295, 0.0121], ["N", 0.9963, 0.3287, 0.0138], ["Ga", 0.1668, 0.6664, 0.0511], ["Ga", 0.3303, 0.999, 0.0521], ["Ga", 0.1665, 0.1631, 0.0521], ["Ga", 0.3369, 0.5029, 0.0522], ["Ga", 0.5, 0.8301, 0.0527], ["Ga", 0.5011, 0.3334, 0.0508], ["Ga", 0.6672, 0.6662, 0.0513], ["Ga", 0.8339, 0.9999, 0.0511], ["Ga", 0.6699, 0.1699, 0.0521], ["Ga", 0.8331, 0.4999, 0.051], ["Ga", 0.9995, 0.8321, 0.0509], ["Ga", 0.9969, 0.3332, 0.0527], ["N", 0.0, 0.5, 0.0643], ["N", 0.1667, 0.8333, 0.0643], ["N", 0.0, 0.0, 0.0643], ["N", 0.1667, 0.3333, 0.0643], ["N", 0.3333, 0.6667, 0.0643], ["N", 0.3333, 0.1667, 0.0643], ["N", 0.5, 0.5, 0.0643], ["N", 0.6667, 0.8333, 0.0643], ["N", 0.5, 0.0, 0.0643], ["N", 0.6667, 0.3333, 0.0643], ["N", 0.8333, 0.6667, 0.0643], ["N", 0.8333, 0.1667, 0.0643], ["Ga", 0.0, 0.5, 0.1031], ["Ga", 0.1667, 0.8333, 0.1031], ["Ga", 0.0, 0.0, 0.1031], ["Ga", 0.1667, 0.3333, 0.1031], ["Ga", 0.3333, 0.6667, 0.1031], ["Ga", 0.3333, 0.1667, 0.1031], ["Ga", 0.5, 0.5, 0.1031], ["Ga", 0.6667, 0.8333, 0.1031], ["Ga", 0.5, 0.0, 0.1031], ["Ga", 0.6667, 0.3333, 0.1031], ["Ga", 0.8333, 0.6667, 0.1031], ["Ga", 0.8333, 0.1667, 0.1031], ["N", 0.1667, 0.6667, 0.1159], ["N", 0.3333, 1.0, 0.1159], ["N", 0.1667, 0.1667, 0.1159], ["N", 0.3333, 0.5, 0.1159], ["N", 0.5, 0.8333, 0.1159], ["N", 0.5, 0.3333, 0.1159], ["N", 0.6667, 0.6667, 0.1159], ["N", 0.8333, 1.0, 0.1159], ["N", 0.6667, 0.1667, 0.1159], ["N", 0.8333, 0.5, 0.1159], ["N", 0.0, 0.8333, 0.1159], ["N", 1.0, 0.3333, 0.1159], ["Ga", 0.1667, 0.6667, 0.1547], ["Ga", 0.3333, 1.0, 0.1547], ["Ga", 0.1667, 0.1667, 0.1547], ["Ga", 0.3333, 0.5, 0.1547], ["Ga", 0.5, 0.8333, 0.1547], ["Ga", 0.5, 0.3333, 0.1547], ["Ga", 0.6667, 0.6667, 0.1547], ["Ga", 0.8333, 1.0, 0.1547], ["Ga", 0.6667, 0.1667, 0.1547], ["Ga", 0.8333, 0.5, 0.1547], ["Ga", 0.0, 0.8333, 0.1547], ["Ga", 1.0, 0.3333, 0.1547], ["N", 0.0, 0.5, 0.1674], ["N", 0.1667, 0.8333, 0.1674], ["N", 0.0, 0.0, 0.1674], ["N", 0.1667, 0.3333, 0.1674], ["N", 0.3333, 0.6667, 0.1674], ["N", 0.3333, 0.1667, 0.1674], ["N", 0.5, 0.5, 0.1674], ["N", 0.6667, 0.8333, 0.1674], ["N", 0.5, 0.0, 0.1674], ["N", 0.6667, 0.3333, 0.1674], ["N", 0.8333, 0.6667, 0.1674], ["N", 0.8333, 0.1667, 0.1674], ["Ga", 0.0, 0.5, 0.2063], ["Ga", 0.1667, 0.8333, 0.2063], ["Ga", 0.0, 0.0, 0.2063], ["Ga", 0.1667, 0.3333, 0.2063], ["Ga", 0.3333, 0.6667, 0.2063], ["Ga", 0.3333, 0.1667, 0.2063], ["Ga", 0.5, 0.5, 0.2063], ["Ga", 0.6667, 0.8333, 0.2063], ["Ga", 0.5, 0.0, 0.2063], ["Ga", 0.6667, 0.3333, 0.2063], ["Ga", 0.8333, 0.6667, 0.2063], ["Ga", 0.8333, 0.1667, 0.2063], ["N", 0.1667, 0.6667, 0.219], ["N", 0.3333, 1.0, 0.219], ["N", 0.1667, 0.1667, 0.219], ["N", 0.3333, 0.5, 0.219], ["N", 0.5, 0.8333, 0.219], ["N", 0.5, 0.3333, 0.219], ["N", 0.6667, 0.6667, 0.219], ["N", 0.8333, 1.0, 0.219], ["N", 0.6667, 0.1667, 0.219], ["N", 0.8333, 0.5, 0.219], ["N", 0.0, 0.8333, 0.219], ["N", 1.0, 0.3333, 0.219], ["H", 0.3333, 1.0, 0.2392], ["H", 0.1667, 0.1667, 0.2392], ["H", 0.3333, 0.5, 0.2392], ["H", 0.5, 0.8333, 0.2392], ["H", 0.6667, 0.6667, 0.2392], ["H", 0.6667, 0.1667, 0.2392], ["H", 0.8333, 0.5, 0.2392], ["H", 0.0, 0.8333, 0.2392], ["H", 1.0, 0.3333, 0.2392], ["Ba", 0.6235, 0.9036, 0.8764], ["Ba", 0.6411, 0.2545, 0.8789], ["O", 0.5739, 0.4187, 0.7759], ["Mg", 0.6871, 0.1822, 0.6103], ["O", 0.1346, 0.0784, 0.878], ["O", 0.1346, 0.0475, 0.7987], ["O", 0.9903, 0.5774, 0.8669], ["O", 0.3932, 0.4616, 0.6885], ["Mg", 0.9909, 0.8151, 0.9485], ["O", 0.5411, 0.5543, 0.8529], ["Mg", 0.3773, 0.2536, 0.782], ["Mg", 0.6631, 0.4871, 0.9466], ["O", 0.687, 0.5173, 0.9068], ["Mg", 0.8256, 0.9892, 0.9486], ["Mg", 0.8514, 0.1881, 0.7731], ["O", 0.6733, 0.3842, 0.8334], ["Mg", 0.5635, 0.4496, 0.6859], ["O", 0.0145, 0.481, 0.9641], ["O", 0.642, 0.3202, 0.5949], ["Mg", 0.9714, 0.9335, 0.8933], ["O", 0.4575, 0.8227, 0.6437], ["Ba", 0.4802, 0.5924, 0.7818], ["O", 0.9973, 0.9904, 0.9624], ["O", 0.2999, 0.8488, 0.7893], ["O", 0.2447, 0.8891, 0.8457], ["O", 0.7805, 0.9532, 0.6456], ["O", 0.9097, 0.9641, 0.6997], ["Mg", 0.9565, 0.0016, 0.6622], ["O", 0.823, 0.9404, 0.9128], ["O", 0.3416, 0.6684, 0.962], ["O", 0.412, 0.2726, 0.8701], ["Ba", 0.8207, 0.6495, 0.8394], ["O", 0.9802, 0.5206, 0.597], ["O", 0.451, 0.1424, 0.8009], ["Mg", 0.5042, 0.4796, 0.89], ["Mg", 0.6334, 0.9812, 0.6609], ["O", 0.3445, 0.3592, 0.8112], ["Ba", 0.217, 0.2735, 0.9447], ["Mg", 0.5518, 0.2317, 0.6587], ["O", 0.3126, 0.1723, 0.5923], ["O", 0.8762, 0.379, 0.9084], ["O", 0.064, 0.9016, 0.6502], ["Mg", 0.8966, 0.571, 0.9021], ["O", 0.2649, 0.5759, 0.8126], ["Mg", 0.1389, 0.0451, 0.6193], ["O", 0.2063, 0.1412, 0.6958], ["O", 0.6586, 0.8251, 0.5929], ["Mg", 0.6392, 0.3112, 0.7972], ["O", 0.8193, 0.3476, 0.7804], ["Mg", 0.7439, 0.7313, 0.9048], ["Ba", 0.4522, 0.5919, 0.6406], ["O", 0.747, 0.1121, 0.8421], ["Mg", 0.2579, 0.979, 0.8097], ["O", 0.5849, 0.9635, 0.6992], ["Mg", 0.5133, 0.6735, 0.9484], ["O", 0.3749, 0.1232, 0.639], ["Mg", 0.3664, 0.0347, 0.6055], ["Mg", 0.3012, 0.0561, 0.8718], ["O", 0.3369, 0.1572, 0.9627], ["Mg", 0.8524, 0.332, 0.9461], ["Ba", 0.1445, 0.6053, 0.7646], ["Ba", 0.7798, 0.5779, 0.6154], ["O", 0.6531, 0.0328, 0.7763], ["O", 0.6535, 0.8447, 0.9647], ["Ba", 0.1797, 0.7163, 0.6316], ["O", 0.5181, 0.0131, 0.5927], ["O", 0.1614, 0.8113, 0.9616], ["O", 0.9365, 0.1052, 0.7501], ["Ba", 0.317, 0.7036, 0.6966], ["Mg", 0.473, 0.0468, 0.7074], ["O", 0.4476, 0.1089, 0.7422], ["Mg", 0.1914, 0.736, 0.8739], ["Mg", 0.4236, 0.6249, 0.8409], ["O", 0.5862, 0.4224, 0.6464], ["O", 0.5286, 0.8072, 0.8233], ["O", 0.9898, 0.0027, 0.5937], ["Mg", 0.3271, 0.7748, 0.8234], ["O", 0.5103, 0.4926, 0.5959], ["O", 0.3451, 0.6993, 0.8658], ["Mg", 0.3472, 0.183, 0.7225], ["Ba", 0.9744, 0.0586, 0.8359], ["O", 0.8448, 0.1654, 0.9622], ["O", 0.9558, 0.7678, 0.911], ["Mg", 0.4855, 0.3712, 0.8364], ["Ba", 0.9809, 0.7715, 0.7001], ["Mg", 0.2439, 0.0313, 0.6699], ["O", 0.1142, 0.1809, 0.6436], ["O", 0.1073, 0.3408, 0.8575], ["Ba", 0.9471, 0.3774, 0.6857], ["O", 0.427, 0.0272, 0.8958], ["O", 0.6808, 0.3286, 0.9611], ["Ba", 0.9097, 0.3695, 0.8288], ["O", 0.8222, 0.8281, 0.8666], ["O", 0.3312, 0.6639, 0.5951], ["Mg", 0.2878, 0.4181, 0.7243], ["O", 0.3438, 0.5938, 0.7425], ["Mg", 0.1645, 0.6408, 0.9469], ["O", 0.5185, 0.2501, 0.6959], ["O", 0.1694, 0.4887, 0.6532], ["Mg", 0.342, 0.6078, 0.8993], ["O", 0.2872, 0.9145, 0.6923], ["O", 0.0462, 0.5845, 0.7157], ["O", 0.1067, 0.3213, 0.7058], ["Mg", 0.5, 0.8384, 0.6062], ["Mg", 0.0485, 0.4473, 0.8865], ["Mg", 0.4627, 0.016, 0.7728], ["Ba", 0.7019, 0.3927, 0.7374], ["Mg", 0.2102, 0.3029, 0.675], ["O", 0.3053, 0.4143, 0.9034], ["Mg", 0.2316, 0.2795, 0.875], ["Mg", 0.0945, 0.1597, 0.7743], ["O", 0.7295, 0.5783, 0.705], ["Mg", 0.6351, 0.9953, 0.8134], ["Mg", 0.8205, 0.9835, 0.6091], ["Mg", 0.0477, 0.1322, 0.7177], ["Mg", 0.1861, 0.3798, 0.8193], ["Ba", 0.0891, 0.3446, 0.6127], ["O", 0.1755, 0.6204, 0.9089], ["O", 0.5393, 0.674, 0.9098], ["O", 0.6841, 0.1761, 0.6484], ["O", 0.2691, 0.262, 0.7496], ["Ba", 0.7125, 0.8956, 0.7294], ["O", 0.0205, 0.2529, 0.7983], ["O", 0.1888, 0.8761, 0.5948], ["O", 0.8348, 0.1609, 0.594], ["Ba", 0.4201, 0.0054, 0.9427], ["O", 0.8217, 0.6547, 0.963], ["O", 0.4993, 0.4974, 0.9622], ["Mg", 0.4707, 0.3155, 0.6137]]}, "structure_after_r2scan": {"lattice_angstrom": [[9.567, 5.524, 0.0], [-9.567, 5.524, 0.0], [0.0, 0.0, 50.361]], "sites_fractional": [["Ga", 0.9981, 0.5077, 0.5619], ["Ga", 0.1673, 0.8363, 0.5592], ["Ga", 0.9982, 0.0024, 0.5587], ["Ga", 0.1665, 0.3347, 0.5487], ["Ga", 0.3284, 0.6668, 0.5595], ["Ga", 0.3304, 0.1703, 0.556], ["Ga", 0.499, 0.5018, 0.5592], ["Ga", 0.6653, 0.8345, 0.5572], ["Ga", 0.5028, 0.0019, 0.5557], ["Ga", 0.6614, 0.3322, 0.5584], ["Ga", 0.8319, 0.6685, 0.5504], ["Ga", 0.8325, 0.1654, 0.5577], ["N", 0.1627, 0.6677, 0.5456], ["N", 0.3341, 0.0029, 0.5442], ["N", 0.1624, 0.1655, 0.543], ["N", 0.3342, 0.5034, 0.5444], ["N", 0.4964, 0.8314, 0.5442], ["N", 0.4992, 0.3366, 0.5442], ["N", 0.6638, 0.6668, 0.5441], ["N", 0.8331, 0.0008, 0.544], ["N", 0.6694, 0.171, 0.5442], ["N", 0.8306, 0.4993, 0.5451], ["N", 0.0003, 0.8363, 0.5448], ["N", 0.999, 0.3388, 0.5456], ["Ga", 0.1662, 0.6668, 0.507], ["Ga", 0.3336, 1.0, 0.5059], ["Ga", 0.1661, 0.1644, 0.5045], ["Ga", 0.3364, 0.5034, 0.5052], ["Ga", 0.4991, 0.833, 0.5059], ["Ga", 0.5004, 0.334, 0.506], ["Ga", 0.6646, 0.6668, 0.5052], ["Ga", 0.8333, 0.0001, 0.506], ["Ga", 0.6667, 0.167, 0.5058], ["Ga", 0.833, 0.4977, 0.5057], ["Ga", 0.0025, 0.8357, 0.5055], ["Ga", 0.997, 0.3343, 0.5057], ["N", 0.0, 0.5, 0.4929], ["N", 0.1667, 0.8333, 0.4929], ["N", 0.0, 0.0, 0.4929], ["N", 0.1667, 0.3333, 0.4929], ["N", 0.3333, 0.6667, 0.4929], ["N", 0.3333, 0.1667, 0.4929], ["N", 0.5, 0.5, 0.4929], ["N", 0.6667, 0.8333, 0.4929], ["N", 0.5, 0.0, 0.4929], ["N", 0.6667, 0.3333, 0.4929], ["N", 0.8333, 0.6667, 0.4929], ["N", 0.8333, 0.1667, 0.4929], ["Ga", 0.0, 0.5, 0.454], ["Ga", 0.1667, 0.8333, 0.454], ["Ga", 0.0, 0.0, 0.454], ["Ga", 0.1667, 0.3333, 0.454], ["Ga", 0.3333, 0.6667, 0.454], ["Ga", 0.3333, 0.1667, 0.454], ["Ga", 0.5, 0.5, 0.454], ["Ga", 0.6667, 0.8333, 0.454], ["Ga", 0.5, 0.0, 0.454], ["Ga", 0.6667, 0.3333, 0.454], ["Ga", 0.8333, 0.6667, 0.454], ["Ga", 0.8333, 0.1667, 0.454], ["N", 0.1667, 0.6667, 0.4413], ["N", 0.3333, 1.0, 0.4413], ["N", 0.1667, 0.1667, 0.4413], ["N", 0.3333, 0.5, 0.4413], ["N", 0.5, 0.8333, 0.4413], ["N", 0.5, 0.3333, 0.4413], ["N", 0.6667, 0.6667, 0.4413], ["N", 0.8333, 1.0, 0.4413], ["N", 0.6667, 0.1667, 0.4413], ["N", 0.8333, 0.5, 0.4413], ["N", 0.0, 0.8333, 0.4413], ["N", 1.0, 0.3333, 0.4413], ["Ga", 0.1667, 0.6667, 0.4024], ["Ga", 0.3333, 1.0, 0.4024], ["Ga", 0.1667, 0.1667, 0.4024], ["Ga", 0.3333, 0.5, 0.4024], ["Ga", 0.5, 0.8333, 0.4024], ["Ga", 0.5, 0.3333, 0.4024], ["Ga", 0.6667, 0.6667, 0.4024], ["Ga", 0.8333, 1.0, 0.4024], ["Ga", 0.6667, 0.1667, 0.4024], ["Ga", 0.8333, 0.5, 0.4024], ["Ga", 0.0, 0.8333, 0.4024], ["Ga", 1.0, 0.3333, 0.4024], ["N", 0.0, 0.5, 0.3897], ["N", 0.1667, 0.8333, 0.3897], ["N", 0.0, 0.0, 0.3897], ["N", 0.1667, 0.3333, 0.3897], ["N", 0.3333, 0.6667, 0.3897], ["N", 0.3333, 0.1667, 0.3897], ["N", 0.5, 0.5, 0.3897], ["N", 0.6667, 0.8333, 0.3897], ["N", 0.5, 0.0, 0.3897], ["N", 0.6667, 0.3333, 0.3897], ["N", 0.8333, 0.6667, 0.3897], ["N", 0.8333, 0.1667, 0.3897], ["Ga", 0.0, 0.5, 0.3508], ["Ga", 0.1667, 0.8333, 0.3508], ["Ga", 0.0, 0.0, 0.3508], ["Ga", 0.1667, 0.3333, 0.3508], ["Ga", 0.3333, 0.6667, 0.3508], ["Ga", 0.3333, 0.1667, 0.3508], ["Ga", 0.5, 0.5, 0.3508], ["Ga", 0.6667, 0.8333, 0.3508], ["Ga", 0.5, 0.0, 0.3508], ["Ga", 0.6667, 0.3333, 0.3508], ["Ga", 0.8333, 0.6667, 0.3508], ["Ga", 0.8333, 0.1667, 0.3508], ["N", 0.1667, 0.6667, 0.3381], ["N", 0.3333, 1.0, 0.3381], ["N", 0.1667, 0.1667, 0.3381], ["N", 0.3333, 0.5, 0.3381], ["N", 0.5, 0.8333, 0.3381], ["N", 0.5, 0.3333, 0.3381], ["N", 0.6667, 0.6667, 0.3381], ["N", 0.8333, 1.0, 0.3381], ["N", 0.6667, 0.1667, 0.3381], ["N", 0.8333, 0.5, 0.3381], ["N", 0.0, 0.8333, 0.3381], ["N", 1.0, 0.3333, 0.3381], ["H", 0.3333, 1.0, 0.3179], ["H", 0.1667, 0.1667, 0.3179], ["H", 0.3333, 0.5, 0.3179], ["H", 0.5, 0.8333, 0.3179], ["H", 0.6667, 0.6667, 0.3179], ["H", 0.6667, 0.1667, 0.3179], ["H", 0.8333, 0.5, 0.3179], ["H", 0.0, 0.8333, 0.3179], ["H", 1.0, 0.3333, 0.3179], ["Ga", 0.0013, 0.4994, 0.9994], ["Ga", 0.1663, 0.828, 0.9984], ["Ga", 0.0005, 0.9957, 0.999], ["Ga", 0.1665, 0.3335, 0.0078], ["Ga", 0.334, 0.6665, 0.9984], ["Ga", 0.3392, 0.1676, 0.9979], ["Ga", 0.5038, 0.498, 0.9983], ["Ga", 0.6684, 0.8321, 0.0002], ["Ga", 0.5019, 0.9972, 0.0085], ["Ga", 0.6698, 0.3329, 0.9975], ["Ga", 0.8316, 0.6626, 0.9991], ["Ga", 0.8362, 0.1635, 0.9984], ["N", 0.1691, 0.665, 0.0127], ["N", 0.3327, 0.9974, 0.0126], ["N", 0.1695, 0.1655, 0.0121], ["N", 0.3366, 0.5005, 0.0123], ["N", 0.4993, 0.8289, 0.0139], ["N", 0.5037, 0.3322, 0.0121], ["N", 0.6665, 0.665, 0.013], ["N", 0.8362, 0.9996, 0.0128], ["N", 0.6702, 0.1666, 0.0124], ["N", 0.8342, 0.4968, 0.0126], ["N", 0.0021, 0.8308, 0.0123], ["N", 0.998, 0.3305, 0.0136], ["Ga", 0.1668, 0.6666, 0.051], ["Ga", 0.3304, 0.9992, 0.0518], ["Ga", 0.1667, 0.164, 0.0517], ["Ga", 0.3366, 0.5026, 0.0517], ["Ga", 0.5, 0.8304, 0.0525], ["Ga", 0.5012, 0.3338, 0.0506], ["Ga", 0.6673, 0.6663, 0.0511], ["Ga", 0.8338, 0.0, 0.0511], ["Ga", 0.6698, 0.17, 0.0518], ["Ga", 0.8333, 0.5001, 0.0508], ["Ga", 0.9996, 0.8321, 0.0508], ["Ga", 0.9977, 0.3334, 0.0522], ["N", 0.0, 0.5, 0.0643], ["N", 0.1667, 0.8333, 0.0643], ["N", 0.0, 0.0, 0.0643], ["N", 0.1667, 0.3333, 0.0643], ["N", 0.3333, 0.6667, 0.0643], ["N", 0.3333, 0.1667, 0.0643], ["N", 0.5, 0.5, 0.0643], ["N", 0.6667, 0.8333, 0.0643], ["N", 0.5, 0.0, 0.0643], ["N", 0.6667, 0.3333, 0.0643], ["N", 0.8333, 0.6667, 0.0643], ["N", 0.8333, 0.1667, 0.0643], ["Ga", 0.0, 0.5, 0.1031], ["Ga", 0.1667, 0.8333, 0.1031], ["Ga", 0.0, 0.0, 0.1031], ["Ga", 0.1667, 0.3333, 0.1031], ["Ga", 0.3333, 0.6667, 0.1031], ["Ga", 0.3333, 0.1667, 0.1031], ["Ga", 0.5, 0.5, 0.1031], ["Ga", 0.6667, 0.8333, 0.1031], ["Ga", 0.5, 0.0, 0.1031], ["Ga", 0.6667, 0.3333, 0.1031], ["Ga", 0.8333, 0.6667, 0.1031], ["Ga", 0.8333, 0.1667, 0.1031], ["N", 0.1667, 0.6667, 0.1159], ["N", 0.3333, 1.0, 0.1159], ["N", 0.1667, 0.1667, 0.1159], ["N", 0.3333, 0.5, 0.1159], ["N", 0.5, 0.8333, 0.1159], ["N", 0.5, 0.3333, 0.1159], ["N", 0.6667, 0.6667, 0.1159], ["N", 0.8333, 1.0, 0.1159], ["N", 0.6667, 0.1667, 0.1159], ["N", 0.8333, 0.5, 0.1159], ["N", 0.0, 0.8333, 0.1159], ["N", 1.0, 0.3333, 0.1159], ["Ga", 0.1667, 0.6667, 0.1547], ["Ga", 0.3333, 1.0, 0.1547], ["Ga", 0.1667, 0.1667, 0.1547], ["Ga", 0.3333, 0.5, 0.1547], ["Ga", 0.5, 0.8333, 0.1547], ["Ga", 0.5, 0.3333, 0.1547], ["Ga", 0.6667, 0.6667, 0.1547], ["Ga", 0.8333, 1.0, 0.1547], ["Ga", 0.6667, 0.1667, 0.1547], ["Ga", 0.8333, 0.5, 0.1547], ["Ga", 0.0, 0.8333, 0.1547], ["Ga", 1.0, 0.3333, 0.1547], ["N", 0.0, 0.5, 0.1674], ["N", 0.1667, 0.8333, 0.1674], ["N", 0.0, 0.0, 0.1674], ["N", 0.1667, 0.3333, 0.1674], ["N", 0.3333, 0.6667, 0.1674], ["N", 0.3333, 0.1667, 0.1674], ["N", 0.5, 0.5, 0.1674], ["N", 0.6667, 0.8333, 0.1674], ["N", 0.5, 0.0, 0.1674], ["N", 0.6667, 0.3333, 0.1674], ["N", 0.8333, 0.6667, 0.1674], ["N", 0.8333, 0.1667, 0.1674], ["Ga", 0.0, 0.5, 0.2063], ["Ga", 0.1667, 0.8333, 0.2063], ["Ga", 0.0, 0.0, 0.2063], ["Ga", 0.1667, 0.3333, 0.2063], ["Ga", 0.3333, 0.6667, 0.2063], ["Ga", 0.3333, 0.1667, 0.2063], ["Ga", 0.5, 0.5, 0.2063], ["Ga", 0.6667, 0.8333, 0.2063], ["Ga", 0.5, 0.0, 0.2063], ["Ga", 0.6667, 0.3333, 0.2063], ["Ga", 0.8333, 0.6667, 0.2063], ["Ga", 0.8333, 0.1667, 0.2063], ["N", 0.1667, 0.6667, 0.219], ["N", 0.3333, 1.0, 0.219], ["N", 0.1667, 0.1667, 0.219], ["N", 0.3333, 0.5, 0.219], ["N", 0.5, 0.8333, 0.219], ["N", 0.5, 0.3333, 0.219], ["N", 0.6667, 0.6667, 0.219], ["N", 0.8333, 1.0, 0.219], ["N", 0.6667, 0.1667, 0.219], ["N", 0.8333, 0.5, 0.219], ["N", 0.0, 0.8333, 0.219], ["N", 1.0, 0.3333, 0.219], ["H", 0.3333, 1.0, 0.2392], ["H", 0.1667, 0.1667, 0.2392], ["H", 0.3333, 0.5, 0.2392], ["H", 0.5, 0.8333, 0.2392], ["H", 0.6667, 0.6667, 0.2392], ["H", 0.6667, 0.1667, 0.2392], ["H", 0.8333, 0.5, 0.2392], ["H", 0.0, 0.8333, 0.2392], ["H", 1.0, 0.3333, 0.2392], ["Ba", 0.6293, 0.9185, 0.8774], ["Ba", 0.6547, 0.2714, 0.8775], ["O", 0.5817, 0.4227, 0.7707], ["Mg", 0.6806, 0.1742, 0.6095], ["O", 0.156, 0.0999, 0.8885], ["O", 0.1178, 0.0407, 0.803], ["O", 0.9953, 0.5837, 0.8667], ["O", 0.3903, 0.4408, 0.6913], ["Mg", 0.9944, 0.8164, 0.9487], ["O", 0.5492, 0.5657, 0.8528], ["Mg", 0.39, 0.2685, 0.7807], ["Mg", 0.6679, 0.4917, 0.9463], ["O", 0.6928, 0.5259, 0.9065], ["Mg", 0.8257, 0.9905, 0.9491], ["Mg", 0.8593, 0.1992, 0.7741], ["O", 0.6843, 0.4038, 0.8314], ["Mg", 0.5531, 0.4195, 0.6832], ["O", 0.0172, 0.4857, 0.9641], ["O", 0.6452, 0.3199, 0.5947], ["Mg", 0.9792, 0.9409, 0.8944], ["O", 0.4629, 0.8129, 0.6444], ["Ba", 0.4911, 0.602, 0.7824], ["O", 0.9955, 0.9883, 0.9629], ["O", 0.2988, 0.858, 0.7918], ["O", 0.2514, 0.9061, 0.8489], ["O", 0.7888, 0.9727, 0.6463], ["O", 0.8882, 0.9388, 0.7027], ["Mg", 0.9451, 0.9868, 0.6651], ["O", 0.8285, 0.9486, 0.9132], ["O", 0.3455, 0.6756, 0.9622], ["O", 0.418, 0.2809, 0.8691], ["Ba", 0.8319, 0.668, 0.8387], ["O", 0.9809, 0.5104, 0.5976], ["O", 0.4559, 0.1557, 0.8006], ["Mg", 0.5107, 0.4911, 0.8899], ["Mg", 0.6313, 0.98, 0.6613], ["O", 0.358, 0.3709, 0.8098], ["Ba", 0.2012, 0.2349, 0.9378], ["Mg", 0.5167, 0.1987, 0.6565], ["O", 0.317, 0.1718, 0.5918], ["O", 0.8822, 0.3853, 0.9085], ["O", 0.0404, 0.8805, 0.6518], ["Mg", 0.9027, 0.5782, 0.9019], ["O", 0.2783, 0.5873, 0.8138], ["Mg", 0.1359, 0.0369, 0.6219], ["O", 0.1827, 0.105, 0.6985], ["O", 0.6638, 0.8352, 0.5928], ["Mg", 0.6495, 0.3271, 0.7955], ["O", 0.8301, 0.3622, 0.7788], ["Mg", 0.749, 0.7396, 0.9044], ["Ba", 0.4353, 0.5741, 0.6398], ["O", 0.7537, 0.1339, 0.8427], ["Mg", 0.2599, 0.9919, 0.8121], ["O", 0.5811, 0.9623, 0.6994], ["Mg", 0.5136, 0.6742, 0.9481], ["O", 0.337, 0.0731, 0.6392], ["Mg", 0.3563, 0.0261, 0.6038], ["Mg", 0.3131, 0.0689, 0.8751], ["O", 0.3398, 0.1556, 0.9626], ["Mg", 0.8557, 0.336, 0.946], ["Ba", 0.141, 0.6008, 0.7664], ["Ba", 0.7971, 0.5403, 0.6291], ["O", 0.6559, 0.0501, 0.7772], ["O", 0.6547, 0.8453, 0.9649], ["Ba", 0.1941, 0.7349, 0.6351], ["O", 0.5122, 0.007, 0.5926], ["O", 0.165, 0.8151, 0.962], ["O", 0.9327, 0.1008, 0.7526], ["Ba", 0.3135, 0.6825, 0.6978], ["Mg", 0.4521, 0.0259, 0.7063], ["O", 0.4377, 0.0938, 0.7414], ["Mg", 0.1936, 0.7432, 0.8745], ["Mg", 0.4359, 0.6419, 0.8415], ["O", 0.5476, 0.3885, 0.6444], ["O", 0.5399, 0.8271, 0.8248], ["O", 0.999, 0.0168, 0.5942], ["Mg", 0.3348, 0.7861, 0.8248], ["O", 0.5006, 0.4967, 0.5948], ["O", 0.3517, 0.7127, 0.8661], ["Mg", 0.3352, 0.1692, 0.7232], ["Ba", 0.97, 0.0738, 0.8382], ["O", 0.8452, 0.1674, 0.9623], ["O", 0.9604, 0.7729, 0.9113], ["Mg", 0.4946, 0.3828, 0.836], ["Ba", 0.9778, 0.7527, 0.7021], ["Mg", 0.222, 0.0036, 0.6714], ["O", 0.116, 0.1744, 0.646], ["O", 0.1138, 0.3448, 0.8574], ["Ba", 0.9481, 0.3752, 0.6867], ["O", 0.4491, 0.0462, 0.8976], ["O", 0.6829, 0.3311, 0.9612], ["Ba", 0.9226, 0.3897, 0.8279], ["O", 0.8346, 0.8417, 0.8668], ["O", 0.3322, 0.6635, 0.5953], ["Mg", 0.28, 0.4055, 0.7269], ["O", 0.3427, 0.5847, 0.7444], ["Mg", 0.1681, 0.6461, 0.9469], ["O", 0.4881, 0.22, 0.694], ["O", 0.1569, 0.5008, 0.6541], ["Mg", 0.3469, 0.6172, 0.8992], ["O", 0.2702, 0.8828, 0.6906], ["O", 0.0528, 0.5764, 0.7185], ["O", 0.102, 0.3039, 0.7067], ["Mg", 0.5015, 0.8349, 0.6069], ["Mg", 0.0546, 0.4526, 0.8866], ["Mg", 0.4588, 0.0205, 0.7739], ["Ba", 0.6963, 0.3642, 0.7342], ["Mg", 0.2098, 0.275, 0.6785], ["O", 0.3124, 0.4262, 0.9029], ["Mg", 0.2418, 0.2909, 0.8749], ["Mg", 0.0938, 0.1562, 0.7763], ["O", 0.7579, 0.5202, 0.6886], ["Mg", 0.6374, 0.0158, 0.8145], ["Mg", 0.8255, 0.988, 0.6097], ["Mg", 0.0318, 0.1117, 0.7196], ["Mg", 0.1991, 0.3897, 0.8192], ["Ba", 0.0804, 0.3399, 0.6154], ["O", 0.1787, 0.6276, 0.9089], ["O", 0.5456, 0.6857, 0.9096], ["O", 0.6684, 0.1697, 0.6472], ["O", 0.262, 0.2486, 0.7509], ["Ba", 0.6993, 0.9064, 0.7333], ["O", 0.0304, 0.2668, 0.7985], ["O", 0.1794, 0.8671, 0.5944], ["O", 0.8335, 0.1613, 0.5939], ["Ba", 0.4382, 0.0148, 0.9436], ["O", 0.8271, 0.6558, 0.9632], ["O", 0.5081, 0.5041, 0.9622], ["Mg", 0.4768, 0.3247, 0.6091]]}, "definitions": "The barrier for holes is the channel's valence edge less the insulator's, and that for electrons is the insulator's conduction edge less the channel's. By our own rule, the glass's valence edge passes over one filled level for every 20 anions, which in oxides usually puts it 0.2 to 0.7 eV under the highest, and with nitrogen can put it further. Its conduction edge passes over up to as many empty levels that are spread over fewer than ten atoms.", "run_times": ["r²SCAN and HSE06 on the channel's crystal (4 atoms): 11 s on 16 vCPUs (Intel Xeon).", "melt, quench and vibrations of the glass with PET-MAD, 6 runs (114 atoms): 1,290 to 1,494 s each on 4 vCPUs (Intel Xeon).", "r²SCAN relaxation of the glass in the DFT code, 6 runs (114 atoms): 246 to 1,101 s each on 16 vCPUs (Intel Xeon).", "levels of the glass in the DFT code, once with HSE06 and twice with dielectric-dependent PBE0, 6 runs (114 atoms): 448 to 761 s each on 16 vCPUs (Intel Xeon).", "melt and quench of the insulator on the channel with PET-MAD, 10 runs (297 atoms): 540 to 1,644 s each on 16 vCPUs (AMD EPYC, Intel Xeon).", "r²SCAN relaxation of the stack in the DFT code, 10 runs (387 atoms): 394 to 1,120 s each on 16 vCPUs (Intel Xeon)."]}